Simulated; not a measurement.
{"formula": "Ca3SiAs4", "space_group": "Pnma", "property": "refractive index and optical absorption", "method": {"name": "r²SCAN by independent particles, moved to HSE06's gap, without excitons, local fields, phonons or spin–orbit coupling", "program": "dft", "known_error": "In our tests on 54 crystals with direct gaps over 1.2 eV, it missed the refractive index measured below the gap by 3% on average, while Abbe numbers were about a quarter too high, and absorption near the edge was often only half the measured."}, "notes": ["Local fields, which are strong in a molecule or a molecular ion, would lower the index most along its bonds, and can halve the birefringence.", "The onsets share the error of HSE06's gap. In our tests on 150 semiconductors to which it gave 1 to 4 eV, HSE06 missed the measured gap by 0.3 eV on average, and was up to about 1 eV too narrow in ionic ones.", "The remaining notes are on the crystal's structure and ground state.", "The gap in r²SCAN is typically 20 to 30% too narrow, by our tests."], "structure": {"cell": {"a": 8.023, "b": 10.215, "c": 9.441}, "sites": [["Ca", "4c", 0.1563, 0.25, 0.0838], ["Ca", "8d", 0.0435, 0.5519, 0.3092], ["Si", "4c", 0.2618, 0.25, 0.5445], ["As", "4c", 0.0314, 0.25, 0.3921], ["As", "4c", 0.1967, 0.25, 0.7789], ["As", "8d", 0.1386, 0.5445, 0.9581]], "relaxed_in": "r²SCAN", "starting_structure": "a calculated one from the Alexandria database"}, "values": {"refractive_index_at_long_wavelengths": 3.42, "electronic_permittivity": 11.7, "refractive_index_at_589_nm": 4.83, "refractive_index_at_589_nm_by_polarisation": {"along a": 5.1, "along b": 5.06, "along c": 4.34}, "birefringence_at_long_wavelengths": 0.348, "birefringence_at_589_nm": 0.763, "abbe_number": null, "onset_of_direct_absorption_at_1_per_μm_eV": 1.87, "onset_above_band_gap_eV": 0.13, "onset_of_direct_absorption_at_10_per_μm_eV": 2.01, "direct_absorption_at_589_nm_per_μm": 19, "efficiency_of_an_ideal_solar_cell_0.5_μm_thick_by_direct_absorption_percent": 24.0}, "ground_state": {"method": "r²SCAN", "program": "dft", "energy_above_hull_meV_per_atom": 90, "magnetic_order": "none"}, "notes_on_the_results": {"notes": ["Every transition is moved up by 0.27 eV, which makes the least direct gap 1.74 eV, as in HSE06. That is also its band gap.", "The transition across r²SCAN's least direct gap, at Γ, is forbidden or nearly so: its Kane energy 2|p|²/m is under 0.01 eV. The first transition at that point whose mean Kane energy is 1 eV or more lies 0.16 eV higher.", "Some polarisation reaches 1 per μm at 1.85 eV, and at 1.93 eV all of them do, a spread of 0.08 eV. By axis, it is first reached at 1.89 eV along a, 1.85 eV along b and 1.93 eV along c.", "Up to 9 eV, the mean ε₂, smoothed by 0.1 eV, has a peak of 16 at 3.4 eV.", "Light of 589 nm lies above the direct gap, so the index there is the real part of a complex one, which we haven't tested and which can change fast with the wavelength. The mean index doesn't rise from 656 nm to 486, where it is 4.61 and 4.16, so it has no Abbe number.", "Sunlight (AM1.5G) offers 21.3 mA/cm² above the band gap of 1.74 eV, of which a film 500 nm thick on a mirror, with no reflection at its front, absorbs 18.1. With only the radiative loss of a perfect absorber with that gap, a film's efficiency would be 24.0%."]}, "run_times": {"this_property": ["HSE06 single point with band energies (32 atoms, 3×3×3 k-mesh, bands at 7 k-points): 1.8 min on 32 vCPUs (Intel Xeon).", "r²SCAN single point with independent-particle optics (32 atoms, 24 k-points, 12-point k-mesh for the optics, 390 bands, k·p interpolation between the k-points): 9.9 min on 4 vCPUs (Intel Xeon).", "r²SCAN single point with independent-particle optics (32 atoms, 24 k-points, 1 k-point for the optics, 107 empty bands): 2.4 min on 4 vCPUs (Intel Xeon).", "Together these used 1.8 vCPU-hours."]}}